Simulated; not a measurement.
{"formula": "Zr2ON2", "space_group": "P1", "property": "Bader charges", "method": {"name": "r²SCAN, with Bader's analysis of the density", "program": "our DFT code", "known_error": "In our tests on over 100 crystals, our DFT code's and VASP's mean charges of an element differed by 0.01 e in the median, and by about 0.3 e at most, in perchlorates, where our DFT code's match a calculation with all the electrons."}, "notes": ["Sites are numbered by element in the order of the structure's list, and are given only where an element's atoms differ by 0.05 e or more.", "A Bader charge is not an oxidation state: in a salt it's usually smaller, and in an alloy it also counts how the atoms share the space.", "Our own script averages the atoms' charges, and gives any maximum of the density on a bond between two like atoms of a non-metal or metalloid to those atoms.", "The remaining notes are on the crystal's structure and ground state.", "The gap in r²SCAN is typically 20 to 30% too narrow, by our tests."], "structure": {"cell": {"a": 8.761, "b": 8.791, "c": 8.792, "alpha": 109.59, "beta": 109.48, "gamma": 109.22}, "sites": [["Zr", "1a", 0, 0, 0], ["Zr", "1a", 0.0064, 0.5044, 0.5027], ["Zr", "1a", 0.0368, 0.2854, 0.8138], ["Zr", "1a", 0.2151, 0.2425, 0.535], ["Zr", "1a", 0.2419, 0.0328, 0.7836], ["Zr", "1a", 0.2593, 0.5441, 0.2823], ["Zr", "1a", 0.2909, 0.8202, 0.0354], ["Zr", "1a", 0.4684, 0.7853, 0.7483], ["Zr", "1a", 0.4953, 0.5599, 0.0691], ["Zr", "1a", 0.5051, 0.0651, 0.5665], ["Zr", "1a", 0.5304, 0.2753, 0.3072], ["Zr", "1a", 0.7154, 0.7514, 0.5435], ["Zr", "1a", 0.7502, 0.5302, 0.7932], ["Zr", "1a", 0.7606, 0.0516, 0.2936], ["Zr", "1a", 0.7913, 0.3319, 0.0431], ["Zr", "1a", 0.9702, 0.7902, 0.256], ["O", "1a", 0.0163, 0.2624, 0.0598], ["O", "1a", 0.0237, 0.7594, 0.0213], ["O", "1a", 0.2686, 0.4997, 0.5251], ["O", "1a", 0.4834, 0.3163, 0.5491], ["O", "1a", 0.5272, 0.7966, 0.0163], ["O", "1a", 0.5295, 0.0645, 0.8353], ["O", "1a", 0.7661, 0.8088, 0.3312], ["O", "1a", 0.7989, 0.5439, 0.5606], ["N", "1a", 0.027, 0.5778, 0.2982], ["N", "1a", 0.2115, 0.7601, 0.7532], ["N", "1a", 0.2248, 0.9924, 0.5147], ["N", "1a", 0.239, 0.5702, 0.0483], ["N", "1a", 0.28, 0.0764, 0.0576], ["N", "1a", 0.3011, 0.307, 0.821], ["N", "1a", 0.4841, 0.4934, 0.276], ["N", "1a", 0.4897, 0.8053, 0.5173], ["N", "1a", 0.5153, 0.0235, 0.3209], ["N", "1a", 0.7125, 0.5295, 0.0155], ["N", "1a", 0.7174, 0.7687, 0.7971], ["N", "1a", 0.7352, 0.2592, 0.2359], ["N", "1a", 0.7827, 0.2953, 0.7754], ["N", "1a", 0.9771, 0.0006, 0.7359], ["N", "1a", 0.9836, 0.2763, 0.5563], ["N", "1a", 0.9903, 0.0437, 0.25]], "relaxed_in": "r²SCAN", "starting_structure": "a calculated one from the Materials Project"}, "values": {"mean_charges_e": {"Zr": 2.46, "O": -1.41, "N": -1.76}, "charges_of_unlike_sites_e": {"Zr1": 2.46, "Zr2": 2.46, "Zr3": 2.43, "Zr4": 2.45, "Zr5": 2.44, "Zr6": 2.46, "Zr7": 2.46, "Zr8": 2.51, "Zr9": 2.45, "Zr10": 2.44, "Zr11": 2.45, "Zr12": 2.46, "Zr13": 2.51, "Zr14": 2.45, "Zr15": 2.46, "Zr16": 2.48}, "mean_basin_volumes_Å3": {"Zr": 10.9, "O": 13.4, "N": 15.0}}, "ground_state": {"method": "r²SCAN", "program": "our DFT code", "energy_above_hull_meV_per_atom": 0, "magnetic_order": "none"}, "run_times": {"this_property": ["Our DFT code, r²SCAN single point with Bader charges (40 atoms, 96 k-points): 64 s on 16 vCPUs (AMD EPYC)."]}}